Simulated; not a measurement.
{"formula": "K4CoMo4O15", "space_group": "P-1", "property": "orbital make-up of the electronic states", "method": {"name": "r²SCAN+U (U = 2.3 eV on Co and 2.7 eV on Mo), with Löwdin's projections of the states", "program": "our DFT code", "known_error": "In our tests on eleven compounds of Cr to Ni, VASP's U, which acts on other orbitals than our DFT code's, gave the d states 1 to 9 points more of the valence edge, in one made the lowest empty state another band's, and moved the d states' centre up by up to 0.4 eV and the anion's p down by up to 0.6 in the five where those were compared, while another choice of orbitals often changes a share by 10 to 60% of itself."}, "notes": ["Our DFT code projects the states on free atoms' orbitals, made orthogonal by Löwdin's method, and our own script averages over energy, so counts and shares are approximate.", "A shell's centre is the mean energy of the middle 80% of its filled states, over all its element's atoms, and its marks are the means around their 10% and 90% points. Its count includes its share of the bonds, so a formally empty shell has one too.", "What a shell has below the lowest energy that is counted, as in the 2s bands of N, O and F, is left out, so its count can be short.", "Energies are from the valence-band top, and states are counted down to −12 eV, or −17 for K 3p. A shell may have gaps between its marks, so its centre is a mean and needn't be a level. Weight in a distant band can pull a mark far out, and the centre too.", "The U lowers the filled states of the shell that it acts on and raises the empty ones, so these figures depend on its size.", "The shares of the highest filled and the lowest empty state are means over any states that are degenerate with them. Those within 0.3 eV can differ, since a flatter band nearby can outweigh that state.", "The rest of the states lies in shells that aren't named, such as most elements' outer s, or in no orbital, as between the atoms. Most metals' empty p shells aren't projected on, so their neighbours' counts and shares take in part of that weight.", "The remaining notes are on the crystal's structure and ground state.", "The crystal's structure is within 0.1 Å of space group P-3.", "In our tests on oxides, the gap in r²SCAN with a U missed measured ones by 0.5 eV on average, and was about as often too wide as too narrow.", "r²SCAN+U can choose the wrong magnetic order, or give one to a crystal that really has none.", "With a U, an order of the d orbitals can distort a crystal far more than it really does."], "caution": "The crystal's structure or ground state is in some doubt; see the notes after the results.", "structure": {"cell": {"a": 8.163, "b": 10.295, "c": 10.299, "alpha": 119.96, "beta": 90.04, "gamma": 90}, "sites": [["K", "1a", 0, 0, 0], ["K", "1d", 0.5, 0, 0], ["K", "2i", 0.1381, 0.0926, 0.6973], ["K", "2i", 0.139, 0.3033, 0.3962], ["K", "2i", 0.1388, 0.6047, 0.9075], ["Co", "2i", 0.4717, 0.3316, 0.6663], ["Mo", "2i", 0.1457, 0.6665, 0.3335], ["Mo", "2i", 0.3645, 0.3411, 0.014], ["Mo", "2i", 0.3643, 0.9862, 0.3262], ["Mo", "2i", 0.3652, 0.6741, 0.6604], ["O", "2i", 0.054, 0.5197, 0.3454], ["O", "2i", 0.0539, 0.6547, 0.175], ["O", "2i", 0.0539, 0.825, 0.48], ["O", "2i", 0.2104, 0.2186, 0.0056], ["O", "2i", 0.2114, 0.7887, 0.7828], ["O", "2i", 0.2106, 0.994, 0.2114], ["O", "2i", 0.3406, 0.1476, 0.5084], ["O", "2i", 0.341, 0.3628, 0.8531], ["O", "2i", 0.342, 0.4919, 0.6391], ["O", "2i", 0.3442, 0.8146, 0.3352], ["O", "2i", 0.3448, 0.5215, 0.1857], ["O", "2i", 0.3448, 0.666, 0.48], ["O", "2i", 0.4402, 0.2606, 0.27], ["O", "2i", 0.441, 0.0096, 0.7386], ["O", "2i", 0.4413, 0.7292, 0.9909]], "relaxed_in": "r²SCAN+U (U = 2.3 eV on Co and 2.7 eV on Mo)", "starting_structure": "a measured one from the Crystallography Open Database"}, "values": {"filled_shells": {"K 3p": {"electrons_per_atom": 6.0, "centre_eV": -11.41, "lower_mark_eV": -11.8, "upper_mark_eV": -11.3}, "Co 3d": {"electrons_per_atom": 7.1, "centre_eV": -2.3, "lower_mark_eV": -5.1, "upper_mark_eV": 0.0}, "Mo 4d": {"electrons_per_atom": 3.4, "centre_eV": -4.13, "lower_mark_eV": -5.2, "upper_mark_eV": -3.0}, "O 2p": {"electrons_per_atom": 4.8, "centre_eV": -2.52, "lower_mark_eV": -4.8, "upper_mark_eV": -1.0}}, "shares_within_0.3_eV_of_the_valence_band_top_percent": {"Co 3d": 70, "O 2p": 27, "Mo 4d": 1, "the rest": 1}, "shares_within_0.3_eV_of_the_conduction_band_bottom_percent": {"Mo 4d": 54, "O 2p": 30, "Co 3d": 9, "the rest": 7}, "shares_of_the_highest_filled_state_percent": {"Co 3d": 67, "O 2p": 31, "Mo 4d": 1, "the rest": 1}, "shares_of_the_lowest_empty_state_percent": {"Mo 4d": 38, "Co 3d": 38, "O 2p": 19, "the rest": 5}}, "ground_state": {"method": "r²SCAN+U", "program": "our DFT code", "energy_above_hull_meV_per_atom": 0, "magnetic_order": "antiferromagnetic"}, "notes_on_the_results": {"notes": ["The highest energy at which K 3p holds most of the states is −11.29 eV, and the next band begins 5.20 eV above that.", "The remaining notes are on the crystal's structure and ground state.", "The crystal's relaxation began in space group P-3 with 48 atoms in the primitive cell, and didn't keep that symmetry.", "The electrons with a U may settle in several states, and this is the lowest that a search found in this cell."]}, "run_times": {"this_property": ["Our DFT code, r²SCAN+U single point with density of states (48 atoms, 3×3×3 k-mesh, 7×7×7 k-mesh for the density of states, spin-polarised): 22 min on 16 vCPUs (AMD EPYC)."]}}